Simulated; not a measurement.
{"formula": "NpZrS4", "space_group": "C2/m", "property": "electric field gradients and quadrupole couplings", "method": {"name": "r²SCAN+rVV10", "program": "dft", "known_error": "In our tests on 74 crystals, none a known magnet or with a U, 83 quadrupole couplings lay typically 10% from the measured ones, but small ones can be far off, and in four salts with nearly degenerate d orbitals Fe's Mössbauer splittings were mostly 1.6 to 3 times too large."}, "notes": ["The gradients are for atoms at rest. Vzz is the tensor's principal value of largest size. A coupling is the size of eQVzz/h, for the isotope's tabulated quadrupole moment Q (Stone, IAEA, INDC(NDS)-0833, 2021). A site's number counts its element's sites in the structure's order.", "Spin–orbit coupling is left out, which can move the gradients at and beside Np. In our tests it moved some heavy elements' by next to nothing, and Bi's in Bi₂Se₃ by over half.", "The gradients are those of the magnetic state, whose order, uneven filling of the orbitals or slight distortion can give a site a gradient or an asymmetry that the structure's symmetry forbids. Where it makes a site's atoms differ, the largest is given. An NQR line leaves out the hyperfine field of that order, which would split it.", "The remaining notes are on the crystal's structure and ground state.", "A partly filled 5f shell has several states in r²SCAN, and a calculation can end in one that is up to 0.1 eV per atom above the lowest, with another gap and another ranking of the magnetic orders.", "The ground state's moments on neptunium are the spins alone, without the orbital moments that spin–orbit coupling brings. The real moments on neptunium, and their order, may be quite different, or they may vanish.", "r²SCAN puts the filled 5f levels of neptunium too high and the empty ones too low, so the real gap may be much wider than r²SCAN's.", "r²SCAN+rVV10 can choose the wrong magnetic order, or give one to a crystal that really has none."], "caution": "Some of these results are doubtful; see the notes after them.", "structure": {"cell": {"a": 11.887, "b": 3.858, "c": 6.707, "beta": 101.37}, "sites": [["Np", "2a", 0, 0, 0], ["Zr", "2d", 0, 0.5, 0.5], ["S", "4i", 0.1187, 0, 0.3848], ["S", "4i", 0.3786, 0, 0.1404]], "relaxed_in": "r²SCAN+rVV10", "starting_structure": "a calculated one from the Alexandria database"}, "values": {"sites": {"Np": {"Vzz_1e21_V_per_m2": null}, "Zr": {"Vzz_1e21_V_per_m2": -3.16, "asymmetry": 0.91, "isotope": "91Zr", "quadrupole_coupling_size_MHz": 13.5, "highest_NQR_line_MHz": 3.61}, "S1": {"Vzz_1e21_V_per_m2": 1.23, "asymmetry": 0.3, "Vzz_axis": "along b", "isotope": "33S", "quadrupole_coupling_size_MHz": 2.06, "highest_NQR_line_MHz": 1.04}, "S2": {"Vzz_1e21_V_per_m2": -1.01, "asymmetry": 0.13, "Vzz_axis": "along b", "isotope": "33S", "quadrupole_coupling_size_MHz": 1.7, "highest_NQR_line_MHz": 0.853}}}, "ground_state": {"method": "r²SCAN+rVV10", "program": "dft", "energy_above_hull_meV_per_atom": 109, "magnetic_order": "antiferromagnetic"}, "notes_on_the_results": {"notes": ["In 10²¹ V/m², Vzz comes out as +24.3 (asymmetry 0.27) at Np. That isn't given as a value, since the f shell may be partly filled, and this calculation can't be relied on for which of its orbitals are filled.", "By Löwdin's projections, S1's p orbital along the axis of Vzz holds 1.53 electrons, and the two across it 1.53 each on average; S2's p orbital along the axis of Vzz holds 1.50 electrons, and the two across it 1.51 each on average. These counts move charge from anions to cations, so they compare only between sites with like neighbours, and to about 0.03 electron. In our tests an imbalance of under 0.2 electron followed the gradient poorly.", "Where the asymmetry is near 1, Vzz's sign and axis say little."]}, "run_times": {"this_property": ["r²SCAN+rVV10 single point with electric field gradients (12 atoms, 144 k-points, spin-polarised): 9.5 min on 16 vCPUs (Intel Xeon).", "r²SCAN+rVV10 single point (12 atoms, 144 k-points, spin-polarised): 95 s on 16 vCPUs (AMD EPYC).", "Together these used 3.0 vCPU-hours."]}}